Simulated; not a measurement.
{"formula": "NaLiSi2O5·2H2O", "space_group": "C2/c", "property": "large polarons", "method": {"name": "r²SCAN, by Fröhlich's model and Feynman's solution of it, from the band masses, the Born charges and the vibrations at Γ", "program": "dft", "known_error": "In our tests on six simple semiconductors and halides, the electrons' coupling lay within 20% of the value that follows from measurements in five (listed by Devreese, arXiv:cond-mat/0004497) and was half of it in CuCl (whose measured phonon we took from memory), and holes, edges of d or f bands and compounds of Pb, Bi or Po weren't tested."}, "notes": ["Masses are in electron masses, at the polar phonons' energy from each band edge, and α is the Fröhlich coupling. The model leaves out short-range forces, which can trap a carrier whatever its α.", "The remaining notes are on the crystal's structure and ground state.", "The gap in r²SCAN is typically 20 to 30% too narrow, by our tests."], "structure": {"cell": {"a": 14.35, "b": 8.283, "c": 5.031, "beta": 97.24}, "sites": [["Na", "4e", 0, 0.6416, 0.25], ["Li", "4e", 0, 0.0079, 0.25], ["H", "8f", 0.0847, 0.3051, 0.2692], ["H", "8f", 0.1566, 0.3967, 0.4733], ["Si", "8f", 0.1862, 0.0977, 0.0606], ["O", "4c", 0.25, 0.25, 0], ["O", "8f", 0.0761, 0.1299, 0.0131], ["O", "8f", 0.0905, 0.3916, 0.4021], ["O", "8f", 0.2199, 0.0498, 0.3754]], "relaxed_in": "r²SCAN", "starting_structure": "a measured one from the Crystallography Open Database"}, "values": {"electron_frohlich_coupling": 2.57, "electron_polaron_binding_meV": 189, "electron_polaron_mass_m_e": 0.89, "hole_frohlich_coupling": 7.44, "hole_polaron_binding_meV": null, "hole_polaron_mass_m_e": null, "mean_longitudinal_polar_phonon_meV": 71}, "ground_state": {"method": "r²SCAN", "program": "dft", "energy_above_hull_meV_per_atom": 0, "magnetic_order": "none"}, "notes_on_the_results": {"notes": ["ε∞ is 2.33 and ε₀ is 5.24, and 1/ε∞ − 1/ε₀, as a mean over directions, is 0.238. The longitudinal polar modes that screen most lie between 21 and 148 meV. One mean stands for them only roughly.", "Electrons, at Γ: the conductivity mass is 0.53, and α uses ⟨√m⟩² = 0.52. Summed over the polar modes, α is 2.57, and with a mean phonon of 71 meV the length √(ħ/2mω) is 10.2 Å. The polaron is bound by 189 meV, and its mass is 0.89.", "Holes, at Γ: the conductivity mass is 4.9, and α uses ⟨√m⟩² = 4.4. Summed over the polar modes, α is 7.44, and with a mean phonon of 72 meV the length √(ħ/2mω) is 3.5 Å. The polaron is bound by 630 meV, and its mass is 130. With the band's anisotropy, the coupling adds to the polaron's mass, to first order, as α = 8.63 would in a round band. By direction and band, the masses run from about 1.9 to 9.5 or more, so one mass stands for them only roughly. The polaron's binding and mass count as no value, since so strongly coupled a carrier may well trap itself and hop, which a large polaron's model doesn't describe. Many carriers would lie further from the edge than the band was followed, so the conductivity mass and the polaron's mass are rough.", "Each band within 0.12 eV of an edge is calculated out to 0.4 Å⁻¹ from it, and interpolated smoothly between the calculated directions. The conductivity mass is from the carriers' mean squared speed in those bands, by Boltzmann's weights. Their kT is set to two fifths of the phonons' energy, so that a parabolic band's current would be carried at that energy.", "For the coupling and the range of masses, a band is taken as a parabola in each direction, which understates α and the polaron's mass where it flattens further out. Where it doesn't reach the phonons' energy, the parabola is fitted where it comes nearest to that, and is rough. In the coupling, a split-off band counts by its Boltzmann factor at 300 K, or is left out if it's over 0.04 eV away and flat in some direction. A polaron's mass is the conductivity mass times the factor that Feynman's whole solution gives for the ellipsoid that best fits its band."]}, "run_times": {"this_property": ["r²SCAN DFPT Γ-point phonons, permittivity and Born charges with their ground state (30 atoms, 36 k-points, further k-points of its own for the field's response): 44 s on 16 vCPUs (AMD EPYC).", "r²SCAN single point with band energies (30 atoms, 36 k-points, bands at 105 k-points): 13 s on 16 vCPUs (AMD EPYC).", "Together these used 15 vCPU-minutes."]}}